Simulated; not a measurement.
{"formula": "BiSb3Te6", "space_group": "R-3m", "property": "phonon spectrum", "method": {"name": "harmonic phonons by finite displacements in r²SCAN+rVV10", "program": "The DFT code for the forces and phonopy 4.13 for the interpolation, with our own scripts for the force constants and sums", "known_error": "In our tests of r²SCAN on insulators without moments, the highest optical frequency at Γ, without any longitudinal shift, was typically 1.3% from the measured one (91 crystals) and the entropy at 298 K 1.2% (62), with nine in ten within about 6 and 4%, but one soft polar mode was 30% too low."}, "notes": ["The force constants are from frozen waves at 4 distinct wavevectors, on a superlattice that is at least 17 Å across.", "The LO–TO splitting is from Born charges and ε∞ found by perturbation theory with r²SCAN.", "The sums over the modes are given whether or not the crystal survives to each temperature, and leave out anharmonicity and thermal expansion.", "An instability between the calculated wavevectors could be missed, as could a weak one to a uniform strain.", "The Debye temperature is that of a Debye spectrum with the same mean frequency, and can lie far from the usual one, which rests on the sound waves.", "The dispersion's lines are in the reciprocal axes of the conventional cell, and run from Γ up to the wave that doubles the primitive cell. A point with * is interpolated, which is least sure for the lowest branches, and can make a real mode imaginary. At ζ = 0 the longitudinal modes have their shift for that direction.", "Wavevectors q are in the reciprocal axes of the conventional cell.", "The vibrations are calculated without spin–orbit coupling, which can shift them with such heavy atoms.", "The remaining notes are on the crystal's structure and ground state.", "The ground state's band edges weren't searched for again with spin–orbit coupling, so its gap with that may be too wide. The ground state's two gaps alone don't show whether spin–orbit coupling has inverted the bands.", "Without spin–orbit coupling, the gap in r²SCAN+rVV10 of a compound of Pb, Bi or Po can be far wider than the real one, as it is in PbTe and Bi₂Te₃.", "With spin–orbit coupling a gap in r²SCAN+rVV10 is usually too narrow, unless the bands are inverted, so it needn't be nearer the real one than the gap without."], "values": {"has_imaginary_modes": false, "highest_frequency_cm-1": 168, "optical_frequencies_at_gamma_cm-1": [34, 34, 35, 43, 43, 44, 44, 49, 55, 57, 57, 58, 58, 59, 59, 60, 65, 65, 68, 68, 75, 75, 76, 79, 79, 79, 86, 86, 88, 95, 95, 96, 101, 101, 101, 102, 102, 102, 106, 106, 107, 107, 108, 108, 110, 110, 113, 113, 118, 130, 130, 132, 150, 150, 151, 152, 167], "frequencies_at_zone_boundary_cm-1": {"q = (0, 0, 3/2)": [15, 15, 24, 31, 31, 32, 41, 41, 42, 42, 47, 57, 59, 59, 62, 63, 63, 63, 63, 64, 66, 69, 73, 73, 75, 75, 77, 77, 77, 88, 88, 91, 100, 100, 100, 102, 102, 102, 103, 103, 103, 104, 104, 105, 105, 108, 108, 109, 109, 109, 111, 119, 127, 127, 130, 149, 149, 152, 163, 168], "q = (1/2, 0, 1/2)": [31, 32, 33, 34, 40, 40, 41, 44, 47, 48, 48, 52, 58, 58, 59, 61, 63, 63, 64, 66, 66, 67, 69, 69, 72, 72, 73, 75, 79, 82, 84, 88, 96, 97, 98, 98, 98, 100, 104, 104, 106, 106, 107, 107, 110, 111, 112, 113, 117, 123, 128, 128, 130, 131, 132, 139, 141, 141, 147, 153], "q = (0, 1/2, 1)": [32, 33, 35, 36, 40, 40, 41, 45, 46, 46, 47, 51, 57, 58, 61, 61, 62, 64, 65, 66, 68, 68, 68, 69, 70, 71, 74, 75, 76, 81, 81, 86, 96, 96, 98, 100, 100, 101, 104, 105, 106, 107, 107, 108, 109, 109, 113, 115, 118, 125, 125, 127, 128, 130, 132, 139, 139, 140, 148, 153]}, "dispersion_cm-1": {"(ζ, 0, 0)": {"ζ = 0": [0, 0, 0, 34, 35, 35, 43, 43, 44, 44, 49, 55, 57, 57, 58, 59, 59, 60, 62, 65, 68, 68, 75, 75, 76, 79, 79, 79, 85, 86, 88, 95, 95, 96, 101, 101, 101, 102, 102, 102, 106, 106, 107, 107, 108, 108, 110, 110, 113, 113, 118, 128, 130, 132, 138, 150, 150, 151, 152, 167], "ζ = 3/4*": [18, 19, 33, 35, 36, 43, 44, 45, 48, 51, 51, 53, 53, 56, 59, 59, 61, 62, 64, 64, 68, 72, 73, 74, 75, 76, 81, 81, 82, 83, 86, 92, 93, 93, 96, 97, 100, 100, 101, 103, 103, 105, 106, 108, 109, 109, 110, 111, 113, 115, 119, 125, 128, 130, 133, 145, 147, 150, 154, 161], "ζ = 3/2": [32, 33, 35, 36, 40, 40, 41, 45, 46, 46, 47, 51, 57, 58, 61, 61, 62, 64, 65, 66, 68, 68, 68, 69, 70, 71, 74, 75, 76, 81, 81, 86, 96, 96, 98, 100, 100, 101, 104, 105, 106, 107, 107, 108, 109, 109, 113, 115, 118, 125, 125, 127, 128, 130, 132, 139, 139, 140, 148, 153]}, "(ζ, ζ, 0)": {"ζ = 0": [0, 0, 0, 34, 35, 35, 43, 43, 44, 44, 49, 55, 57, 57, 58, 59, 59, 60, 62, 65, 68, 68, 75, 75, 76, 79, 79, 79, 85, 86, 88, 95, 95, 96, 101, 101, 101, 102, 102, 102, 106, 106, 107, 107, 108, 108, 110, 110, 113, 113, 118, 128, 130, 132, 138, 150, 150, 151, 152, 167], "ζ = 1/3*": [33, 34, 36, 40, 41, 42, 44, 45, 46, 47, 49, 54, 54, 56, 57, 58, 60, 64, 64, 66, 66, 68, 69, 70, 73, 73, 75, 76, 80, 84, 88, 89, 89, 94, 96, 96, 100, 100, 101, 102, 104, 104, 106, 108, 110, 112, 113, 113, 124, 124, 126, 131, 132, 135, 138, 139, 139, 140, 141, 144], "ζ = 1/2": [32, 33, 35, 36, 40, 40, 41, 45, 46, 46, 47, 51, 57, 58, 61, 61, 62, 64, 65, 66, 68, 68, 68, 69, 70, 71, 74, 75, 76, 81, 81, 86, 96, 96, 98, 100, 100, 101, 104, 105, 106, 107, 107, 108, 109, 109, 113, 115, 118, 125, 125, 127, 128, 130, 132, 139, 139, 140, 148, 153]}, "(0, 0, ζ)": {"ζ = 0": [0, 0, 0, 34, 34, 35, 43, 43, 44, 44, 49, 55, 57, 57, 58, 58, 59, 59, 60, 65, 65, 68, 68, 75, 75, 76, 79, 79, 79, 86, 86, 89, 95, 95, 96, 101, 101, 101, 102, 102, 102, 106, 106, 107, 107, 108, 108, 110, 113, 113, 113, 119, 130, 130, 132, 150, 150, 152, 160, 167], "ζ = 3/4*": [10, 10, 16, 33, 33, 33, 41, 41, 44, 44, 48, 56, 57, 57, 60, 60, 62, 64, 64, 65, 69, 70, 70, 71, 74, 74, 78, 78, 78, 86, 86, 90, 97, 97, 97, 101, 101, 101, 103, 103, 103, 104, 104, 107, 107, 108, 108, 110, 112, 112, 112, 119, 129, 129, 131, 150, 150, 152, 161, 167], "ζ = 3/2": [15, 15, 24, 31, 31, 32, 41, 41, 42, 42, 47, 57, 59, 59, 62, 63, 63, 63, 63, 64, 66, 69, 73, 73, 75, 75, 77, 77, 77, 88, 88, 91, 100, 100, 100, 102, 102, 102, 103, 103, 103, 104, 104, 105, 105, 108, 108, 109, 109, 109, 111, 119, 127, 127, 130, 149, 149, 152, 163, 168]}}, "density_of_states": {"bin_width_cm-1": 10, "percent_of_modes": [0, 1, 2, 6, 9, 9, 11, 10, 6, 9, 15, 7, 5, 5, 5, 2, 0]}, "mean_frequency_cm-1": 86, "mean_frequency_by_element_cm-1": {"Bi": 69, "Sb": 87, "Te": 88}, "debye_temperature_of_the_mean_frequency_K": 165, "widest_gap_cm-1": 0, "zero_point_energy_meV_per_atom": 16.0, "vibrational_free_energy_meV_per_atom": {"50 K": 14, "100 K": 5, "200 K": -29, "298 K": -74, "600 K": -259, "1000 K": -564}, "vibrational_entropy_J_per_K_mol_atoms": {"50 K": 10.5, "100 K": 23.6, "200 K": 39.7, "298 K": 49.4, "600 K": 66.7, "1000 K": 79.4}, "isochoric_heat_capacity_J_per_K_mol_atoms": {"50 K": 15.4, "100 K": 21.7, "200 K": 24.1, "298 K": 24.5, "600 K": 24.8, "1000 K": 24.9}, "isochoric_specific_heat_at_298_K_J_per_g_K": 0.183, "mean_on_site_force_constant_N_per_m": {"Bi": 73, "Sb": 65, "Te": 65}, "rms_displacement_along_one_axis_at_298_K_Å": {"Bi": 0.126, "Sb": 0.131, "Te": 0.115}, "rms_displacement_along_one_axis_at_0_K_Å": {"Bi": 0.039, "Sb": 0.045, "Te": 0.042}, "rms_displacement_by_axis_at_298_K_Å": {"Bi": {"c": 0.139, "perpendicular to c": 0.119}, "Sb": {"c": 0.148, "perpendicular to c": 0.122}, "Te": {"c": 0.117, "perpendicular to c": 0.114}}}, "structure": {"cell": {"a": 8.628, "c": 31.106}, "sites": [["Bi", "6c", 0, 0, 0.3984], ["Sb", "18h", 0.1659, 0.8341, 0.9363], ["Te", "3a", 0, 0, 0], ["Te", "6c", 0, 0, 0.2162], ["Te", "9e", 0.5, 0, 0], ["Te", "18h", 0.1621, 0.8379, 0.1192]], "relaxed_in": "r²SCAN+rVV10", "starting_structure": "an ordered model of a disordered alloy, made by putting other elements into a structure from the Materials Project or the Crystallography Open Database and relaxing it with the learned potential PET-OMat"}, "ground_state": {"method": "r²SCAN+rVV10", "program": "dft", "energy_above_hull_meV_per_atom": 0, "magnetic_order": "none"}, "notes_on_the_results": {"notes": ["The optical frequencies at Γ are without the shift of the longitudinal modes, which takes none above the highest.", "The zone's boundary is listed only where a wave doubles the cell. The softest mode there has 45% of its kinetic energy on Te, 36% on Sb and 20% on Bi, and moves the atoms mostly perpendicular to c.", "The spectrum has no gap wider than 6 cm⁻¹."]}, "run_times": {"this_property": ["r²SCAN+rVV10 single point, 64 runs: from 18 s (20 atoms, 128 k-points) to 5.0 min (40 atoms, 64 k-points) on 16 vCPUs (AMD EPYC), summing to 3.2 h.", "r²SCAN DFPT permittivity and Born charges with their ground state (20 atoms, 108 k-points, further k-points of its own for the field's response): 7.5 min on 16 vCPUs (AMD EPYC).", "phonopy, phonon spectrum and thermal properties from given force constants (20 atoms): 4 s on 4 vCPUs (AMD EPYC).", "phonopy, phonon density of states from given force constants (20 atoms): 3 s on 4 vCPUs (Intel Xeon).", "phonopy, phonon dispersion from given force constants (20 atoms): 1 s on 4 vCPUs (Intel Xeon).", "Together these used 53 vCPU-hours."]}}